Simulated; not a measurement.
{"fragment": "Al(C2H5)2Cl", "formula": "AlC4H10Cl", "face": "Al₃Ta(110)", "about": "Part of a network of reactions for the thermal atomic layer deposition of Al3Ta on itself. The slab was cut from the crystal at rev-vdW-DF2's lattice (a = 3.846, c = 8.550 Å), and is 8.1 Å thick, with its lowest 57% of atoms held and Al outermost. In rev-vdW-DF2 it had the lowest surface energy of 23 endings of 9 low-index faces that aren't polar, each in its smallest cell, at chemical potentials midway between those of the film's equilibria with its two neighbouring solids. In rev-vdW-DF2's tests of this slab with Cl, CO and an adatom, a finer k-mesh than the energies' moved an energy of adsorption by up to 0.01 eV (0.7%), a wider cell (where the site was the same) by 0.01 eV (0.6%), and more held layers by 0.04 eV (2.3%), where the percentages are of those energies' mean size.", "method": "Plane-wave PAW DFT. rev-vdW-DF2 made the structures and vibrations, from starts that learned potentials proposed, and r²SCAN+rVV10, optB88-vdW and RPBE are single points on those structures. optB88-vdW is close kin to rev-vdW-DF2, so their agreement shows little, and RPBE has no dispersion, so it binds large fragments too weakly. A star marks what is adsorbed. Each fragment is alone in its cell on a clean face, where a film that grows is crowded and rough. Energies are electronic, with no zero-point energy unless they say so. The slab is Al66Ta18, with its lowest 48 atoms held, in a cell of 1.40 nm² by 27.5 Å, with a dipole correction. Its k-mesh is 2×2 shifted for structures and 3×3 for energies, which are extrapolated from a Gaussian smearing of 0.2 eV. Each energy had a search for lower electronic states. rev-vdW-DF2's also tested for a magnet, and the other methods have spin only where it found one. Free molecules and solids were relaxed in rev-vdW-DF2 too, in cells and meshes of their own, and each method has one cutoff for them and the slab. Atoms count as bonded within 1.22 times the sum of their covalent radii plus 0.1 Å, and hollows of different stacking aren't told apart. Wavenumbers are with the slab held still, so by the reduced mass the stretch of a bond to one of its atoms is too low, by up to about half where that atom is much the lighter.", "search": "The learned potential PET-MAD relaxed 112 starts, which were made by docking it at random sites. It then tried 96 changes to the lowest. Another learned potential relaxed 144 more starts. DFT relaxed 5 of the proposed structures.", "known_errors": ["Against 9 binding energies of H, O and small molecules on Ru, Rh and Ir, derived from measurements, the mean absolute error was 0.33 eV (29% of the mean size) in rev-vdW-DF2, 0.49 (43%) in r²SCAN+rVV10, 0.33 (29%) in optB88-vdW and 0.29 (25%) in RPBE. In rev-vdW-DF2, all of them were too strong. RPBE's error is mostly that of NH₃ and two alkanes, which it binds too weakly or not at all. In rev-vdW-DF2, 7 differences between them of over 0.2 eV (0.61 on average) were 25% off, and 100% had the right sign. So rev-vdW-DF2 missed our pass mark (0.2 eV and 25%, with differences under 50% off and 85% right in sign). Trends between faces are barely tested. No measured case had a halogen, a precursor or a large ligand, or was on Mo or a compound.", "In all 26 whole reactions that were checked against tabulated enthalpies (of metal halides, carbonyls and RuO₄), all four methods put the way from the gaseous precursor to the film too far uphill, by a mean 1.6 to 1.9 eV a molecule (47% to 57% of the mean size). Their spread doesn't show this error, and how it's shared among the steps is unknown.", "A random 75 early fragments were searched again, about three times as hard and from another seed. In rev-vdW-DF2 that found a state over 0.1 eV lower (3% of a mean formation energy) in 6 of them, by at most 0.8 eV. The larger ones among them had had about 50 to 65 starts on PET-MAD, where later ones have 112."], "first_starts_that_became_something_else_on_PET-MAD": {"Al(C2H5)Cl* + C2H5*": 8}, "adsorption_energy_eV": {"reaction": "Al(C2H5)2Cl(g) → Al(C2H5)2Cl*", "rev-vdW-DF2": -1.7, "r²SCAN+rVV10": -1.86, "optB88-vdW": -1.69, "RPBE": -0.52, "range": "1.34 eV, 93% of their mean size (0.17 eV without RPBE)", "signs": "agree"}, "formation_energy_eV": {"reaction": "Al(solid) + 4 CH4(g) + HCl(g) → Al(C2H5)2Cl* + 3.5 H2(g)", "rev-vdW-DF2": 0.02, "r²SCAN+rVV10": 0.15, "optB88-vdW": -0.19, "RPBE": 1.62, "range": "1.81 eV, 366% of their mean size (0.34 eV without RPBE)", "signs": "differ"}, "desorption": {"about": "Whole, by detailed balance with an ideal gas, assuming that every collision sticks with no barrier, on 15 sites a nm². It may react sooner. The adsorbate's atoms vibrate harmonically on a rigid slab, with imaginary modes and those under 50 cm⁻¹ raised to that, which understates the entropy of what is loosely bound.", "°C": [200, 300, 400], "rev-vdW-DF2_zero_point_change_on_adsorbing_eV": 0.0, "free_energy_of_adsorption_at_10_Pa_eV": {"rev-vdW-DF2": [-0.31, -0.03, 0.25], "r²SCAN+rVV10": [-0.47, -0.18, 0.1], "optB88-vdW": [-0.3, -0.02, 0.26]}, "log10_rate_constant_per_s": {"rev-vdW-DF2": [0.6, 3.6, 5.7], "r²SCAN+rVV10": [-1.1, 2.2, 4.5], "optB88-vdW": [0.7, 3.7, 5.8], "range": [1.8, 1.5, 1.3]}, "unbound_at_this_structure_or_too_weakly_bound_for_a_rate_in": ["RPBE"]}, "in_rev-vdW-DF2": {"bonded": "Al to 3 Al and 1 Ta; C to 1 Al; Cl to 1 Al", "bonds_to_the_slab_Å": {"Al1–Al(s)": [2.72, 2.93, 3.05], "Al1–Ta(s)": [2.76], "C2–Al(s)": [2.12], "Cl16–Al(s)": [2.4]}, "own_bonds_Å": {"Al1–C2": 2.44, "C2–C5": 1.54, "Al1–C9": 2.0, "C9–C12": 1.53, "Al1–Cl16": 2.38}, "bader_charge_e": -0.95, "bader_charges_e": {"Al1": 1.47, "C2": -0.76, "C5": 0.03, "C9": -0.63, "C12": 0.02, "Cl16": -0.88}, "work_function_eV": {"clean": 4.01, "with_it": 4.02}, "d_band_centre_of_the_bonded_atoms_when_clean_eV": 0.47, "largest_move_of_a_slab_atom_Å": 0.22, "wavenumbers_cm-1": "44 58 67 84 93 111 120 140 170 176 186 205 233 249 283 311 383 531 564 598 877 903 934 944 970 992 1169 1172 1200 1217 1353 1359 1383 1385 1429 1434 1443 1450 2888 2890 2900 2904 2918 2928 2955 2962 2974 2983", "poses_and_their_eV_above_it_on_the_structures_mesh": [["Al to 4 Al and 1 Ta; C to 1 Al; Cl to 1 Al", 0.0], ["Al to 3 Al and 1 Ta; C to 1 Al; Cl to 1 Al", 0.0], ["Al to 3 Al and 1 Ta; C to 1 Al; Cl to 1 Al", 0.08]], "structure_Å": "Al1 0.00 0.00 1.53; C2 1.43 1.81 2.33; H3 1.22 0.97 3.03; H4 2.53 1.85 2.39; C5 0.81 3.08 2.92; H6 1.04 3.20 4.00; H7 1.20 3.98 2.40; H8 -0.28 3.10 2.82; C9 -1.31 0.26 3.00; H10 -0.73 0.19 3.94; H11 -1.71 1.29 2.98; C12 -2.48 -0.73 3.05; H13 -2.14 -1.78 3.08; H14 -3.14 -0.62 2.17; H15 -3.12 -0.58 3.94; Cl16 1.30 -1.78 2.44; Ta(s) -0.08 -0.20 -1.23; Al(s) -1.47 1.97 -0.08; Al(s) 1.33 -2.34 0.10; Al(s) 1.34 1.97 0.22"}, "doubts": ["Some of these results are doubtful; see the notes after them."], "notes_on_the_results": {"doubts": ["In DFT 2 of its 5 starts didn't stay whole, and the lowest of those became Al(C2H5)Cl* + C2H5*, so this minimum may be a high and short-lived one, whose energy is no guide to how strongly the face binds it."]}, "run_times": ["a search for a fragment's poses with the learned potential PET-MAD (100 atoms): 1,201 s on 16 vCPUs (Intel Xeon).", "relaxations with a learned potential, and not DFT (100 atoms): 26 s on one shared H100.", "rev-vdW-DF2 relaxation of a slab, 6 runs (84 to 100 atoms): 35 to 786 s each on 16 vCPUs (AMD EPYC, Intel Xeon).", "rev-vdW-DF2 single point on a slab, with a search for lower electronic states, 4 runs (84 to 100 atoms): 17 to 390 s each on 16 vCPUs (AMD EPYC, Intel Xeon).", "r²SCAN+rVV10 single point on a slab, with a search for lower electronic states, 2 runs (84 to 100 atoms): 101 to 182 s each on 16 vCPUs (AMD EPYC).", "optB88-vdW single point on a slab, with a search for lower electronic states, 2 runs (84 to 100 atoms): 38 to 72 s each on 16 vCPUs (AMD EPYC).", "RPBE single point on a slab, with a search for lower electronic states, 2 runs (84 to 100 atoms): 43 to 101 s each on 16 vCPUs (AMD EPYC, Intel Xeon).", "rev-vdW-DF2 force constants of an adsorbate by finite differences in the DFT code, 3 runs (100 atoms): 602 to 861 s each on 16 vCPUs (AMD EPYC, Intel Xeon)."]}